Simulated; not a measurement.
{"formula": "C12H12Cl2N2O3", "space_group": "P-1", "property": "refractive index and optical absorption", "method": {"name": "r²SCAN+rVV10 by independent particles, moved to HSE06's gap, without excitons, local fields, phonons or spin–orbit coupling", "program": "dft", "known_error": "In our tests on three crystals of molecules or rare-gas atoms the refractive index was 6 to 9% too high, partly because their relaxed cells are denser than the measured ones."}, "notes": ["Local fields, which are strong in a molecule or a molecular ion, would lower the index most along its bonds, and can halve the birefringence, though they hardly changed a carbonate's.", "The onsets rest on HSE06's gap, which is too narrow in such crystals, and leave out excitons, which lower a real edge and so take back much of that error, or reverse it. In our two tests, that gap lay 0.3 and 0.4 eV above the measured edge of absorption.", "Coordinates of k are in the reciprocal axes of the conventional cell.", "The remaining notes are on the crystal's structure and ground state.", "In a crystal of molecules, the gap in r²SCAN+rVV10 was typically 35 to 45% narrower than by G₀W₀ in our tests."], "values": {"refractive_index_at_long_wavelengths": 1.83, "electronic_permittivity": 3.41, "refractive_index_at_589_nm": 1.94, "refractive_index_at_589_nm_by_polarisation": {"at 48° from b": 1.54, "at 40° from a": 1.81, "at 20° from c": 2.46}, "birefringence_at_long_wavelengths": 0.668, "birefringence_at_589_nm": 0.928, "abbe_number": 7.0, "onset_of_direct_absorption_at_1_per_μm_eV": 3.08, "onset_above_band_gap_eV": 0.0, "onset_of_direct_absorption_at_10_per_μm_eV": 3.08, "direct_absorption_at_589_nm_per_μm": 0, "efficiency_of_an_ideal_solar_cell_0.5_μm_thick_by_direct_absorption_percent": 3.4}, "structure": {"cell": {"a": 8.481, "b": 9.352, "c": 9.811, "alpha": 118, "beta": 107.84, "gamma": 95.62}, "sites": [["C", "2i", 0.0179, 0.3535, 0.1673], ["C", "2i", 0.0369, 0.7157, 0.7517], ["C", "2i", 0.0527, 0.1854, 0.685], ["C", "2i", 0.0707, 0.3305, 0.4107], ["C", "2i", 0.1322, 0.8962, 0.3748], ["C", "2i", 0.18, 0.4703, 0.2514], ["C", "2i", 0.1919, 0.1829, 0.8175], ["C", "2i", 0.2339, 0.4471, 0.4942], ["C", "2i", 0.2882, 0.5176, 0.4137], ["C", "2i", 0.351, 0.0371, 0.3432], ["C", "2i", 0.3653, 0.0912, 0.2244], ["C", "2i", 0.3732, 0.2703, 0.8512], ["H", "2i", 0.0627, 0.6851, 0.9604], ["H", "2i", 0.1216, 0.8055, 0.5637], ["H", "2i", 0.1609, 0.8104, 0.8161], ["H", "2i", 0.3011, 0.1882, 0.2311], ["H", "2i", 0.316, 0.483, 0.6208], ["H", "2i", 0.308, 0.9848, 0.0948], ["H", "2i", 0.3849, 0.3978, 0.8759], ["H", "2i", 0.3975, 0.1434, 0.4735], ["H", "2i", 0.4138, 0.6091, 0.4765], ["H", "2i", 0.4018, 0.1974, 0.7415], ["H", "2i", 0.4214, 0.9456, 0.3432], ["H", "2i", 0.5016, 0.1402, 0.2549], ["O", "2i", 0.169, 0.9577, 0.2876], ["O", "2i", 0.1687, 0.1118, 0.8891], ["O", "2i", 0.2434, 0.9062, 0.497], ["N", "2i", 0.0075, 0.2564, 0.4854], ["N", "2i", 0.1099, 0.2573, 0.6142], ["Cl", "2i", 0.2501, 0.5587, 0.1516], ["Cl", "2i", 0.4666, 0.718, 0.9736]], "relaxed_in": "r²SCAN+rVV10", "starting_structure": "a measured one from the Crystallography Open Database"}, "ground_state": {"method": "r²SCAN+rVV10", "program": "dft", "energy_above_hull_meV_per_atom": 325, "magnetic_order": "none"}, "notes_on_the_results": {"notes": ["Every transition is moved up by 0.71 eV, which makes the least direct gap 3.08 eV, as in HSE06. That is also its band gap.", "The transition across r²SCAN+rVV10's least direct gap, at the zone-boundary point k = (0.5, −0.5, 0), is allowed: its Kane energy 2|p|²/m is 1.43 eV, as a mean over polarisations.", "Some polarisation reaches 1 per μm at 3.08 eV, but from 3.76 to 4.27 eV none does, and only at 4.45 eV do they all. The first polarisation lies at 21° from c and the last at 7° from b, 45° apart. In between, the strongest absorption falls back to 0.00 per μm, at 3.88 eV.", "Up to 10 eV, the mean ε₂, smoothed by 0.1 eV, has 5 peaks, of which the lowest in energy and the most prominent are 5.6 at 3.3 eV, 1.8 at 4.8 eV, 1.6 at 5.8 eV and 2.3 at 6.6 eV.", "The mean indices, the absorption, its onsets and the efficiency are from n and k averaged over the three principal polarisations, whose permittivities are the eigenvalues of the complex tensor. The electronic permittivity is the mean of those eigenvalues in the static limit, and so needn't be the mean index squared.", "Sunlight (AM1.5G) offers 1.5 mA/cm² above the band gap of 3.08 eV, of which a film 500 nm thick on a mirror, with no reflection at its front, absorbs 1.3. With only the radiative loss of a perfect absorber with that gap, a film's efficiency would be 3.4%.", "At photon energies where a polarisation has a negative ε₁ and an ε₂ under 0.05, it reflects light and hardly absorbs it, so its k counts as zero in the absorption, the onsets and the efficiency. That holds for a uniform film, and for these smeared lines, which have no far tails. Lines with tails could absorb much of that light, and so could a film of very fine grains, unless all three ε₁ are negative. Counting that k would raise the efficiency from 3.4 to 3.7%.", "The remaining notes are on the crystal's structure and ground state.", "Its volume ends 8% smaller than in the measured structure from which it began. The calculation leaves out thermal and zero-point expansion."]}, "run_times": {"this_property": ["HSE06 single point with band energies (62 atoms, 18 k-points, bands at 8 k-points): 69 s on 32 vCPUs (Intel Xeon).", "r²SCAN+rVV10 single point with independent-particle optics (62 atoms, 36 k-points, 253 bands, k·p interpolation between the k-points): 48 s on 16 vCPUs (Intel Xeon).", "r²SCAN+rVV10 single point with independent-particle optics (62 atoms, 36 k-points, 1 k-point for the optics, 81 empty bands): 20 s on 16 vCPUs (AMD EPYC).", "Together these used 55 vCPU-minutes."]}}